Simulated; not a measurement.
{"formula": "SrAg2Ga", "space_group": "Pnma", "property": "electric field gradients and quadrupole couplings", "method": {"name": "r²SCAN", "program": "dft", "known_error": "In our tests on 74 crystals, 83 quadrupole couplings of various elements lay typically 10% from the measured ones, and within 25% four times in five, though small ones can be far off."}, "notes": ["The gradients are for atoms at rest. Vzz is the tensor's principal value of largest size. A coupling is the size of eQVzz/h, for the isotope's tabulated quadrupole moment Q (Stone, IAEA, INDC(NDS)-0833, 2021)."], "caution": "Some of these results are doubtful; see the notes after them.", "values": {"sites": {"Sr": {"Vzz_1e21_V_per_m2": 4.22, "asymmetry": 0.62, "isotope": "87Sr", "quadrupole_coupling_size_MHz": 31.1, "highest_NQR_line_MHz": 5.02}, "Ag": {"Vzz_1e21_V_per_m2": -10.4, "asymmetry": 0.86}, "Ga": {"Vzz_1e21_V_per_m2": 5.16, "asymmetry": 0.04, "Vzz_axis": "at 78° to its shortest bond (to Ag)", "isotope": "69Ga", "quadrupole_coupling_size_MHz": 21.3, "highest_NQR_line_MHz": 10.7}}}, "structure": {"cell": {"a": 8.119, "b": 7.324, "c": 6.084}, "sites": [["Sr", "4c", 0.03, 0.25, 0.1402], ["Ag", "8d", 0.173, 0.057, 0.5902], ["Ga", "4c", 0.3699, 0.25, 0.8579]], "relaxed_in": "r²SCAN", "starting_structure": "a calculated one from the Alexandria database"}, "ground_state": {"method": "r²SCAN", "program": "dft", "energy_above_hull_meV_per_atom": 49, "magnetic_order": "none"}, "notes_on_the_results": {"notes": ["Among the atoms of Ga, Vzz lies along 2 different directions.", "By Löwdin's projections, Ga's p orbital along the axis of Vzz holds 0.83 electrons, and the two across it 0.97 each on average. These counts move charge from anions to cations, so they compare only between sites with like neighbours, and to about 0.03 electron. In our tests an imbalance of under 0.2 electron followed the gradient poorly.", "At Sr and Ag, a coarser mesh of k-points may change the gradient by up to a quarter, or by 0.04 × 10²¹ V/m² where it is small.", "Where the asymmetry is near 1, Vzz's sign and axis say little.", "The remaining notes are on the crystal's structure and ground state.", "Learned potentials relaxed some other structures of this formula and put them higher, and DFT didn't calculate them, so one may still be lower."]}, "run_times": {"this_property": ["r²SCAN single point with electric field gradients, 2 runs (16 atoms): 19 s (240 k-points) and 36 s (560 k-points) on 16 vCPUs (Intel Xeon).", "r²SCAN single point (16 atoms, 240 k-points): 33 s on 16 vCPUs (Intel Xeon).", "Together these used 23 vCPU-minutes."]}}